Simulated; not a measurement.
{"formula": "La2Ni5Ir5", "space_group": "Pmmm", "property": "electric field gradients and quadrupole couplings", "method": {"name": "r²SCAN", "program": "our DFT code", "known_error": "These runs use's own PAW data, which differ from the ground state's."}, "notes": ["The gradients are for atoms at rest. Vzz is the tensor's principal value of largest size. A coupling is the size of eQVzz/h, for the isotope's tabulated quadrupole moment Q (Stone, IAEA, INDC(NDS)-0833, 2021). A site's number counts its element's sites in the structure's order.", "Spin–orbit coupling is left out, which can move the gradients at and beside Ir. In our tests it moved some heavy elements' by next to nothing, and Bi's in Bi₂Se₃ by over half."], "caution": "Some of these results are doubtful; see the notes after them.", "values": {"sites": {"La1": {"Vzz_1e21_V_per_m2": 6.11, "asymmetry": 0.14, "isotope": "139La", "quadrupole_coupling_size_MHz": 30.4, "highest_NQR_line_MHz": 6.5}, "La2": {"Vzz_1e21_V_per_m2": -6.06, "asymmetry": 0.73, "isotope": "139La", "quadrupole_coupling_size_MHz": 30.2, "highest_NQR_line_MHz": 6.1}, "Ni1": {"Vzz_1e21_V_per_m2": -1.31, "asymmetry": 0.68, "isotope": "61Ni", "quadrupole_coupling_size_MHz": 5.12, "highest_NQR_line_MHz": 2.75}, "Ni2": {"Vzz_1e21_V_per_m2": -0.35, "asymmetry": 0.92, "isotope": "61Ni", "quadrupole_coupling_size_MHz": 1.38, "highest_NQR_line_MHz": 0.78}, "Ni3": {"Vzz_1e21_V_per_m2": -0.67, "asymmetry": 0.33, "isotope": "61Ni", "quadrupole_coupling_size_MHz": 2.64, "highest_NQR_line_MHz": 1.34}, "Ir1": {"Vzz_1e21_V_per_m2": -21.9, "asymmetry": 0.15, "Vzz_axis": "along c", "isotope": "191Ir", "quadrupole_coupling_size_MHz": 431, "highest_NQR_line_MHz": 217}, "Ir2": {"Vzz_1e21_V_per_m2": -21.5, "asymmetry": 0.27, "Vzz_axis": "at 53° to its shortest bond (to Ni)", "isotope": "191Ir", "quadrupole_coupling_size_MHz": 425, "highest_NQR_line_MHz": 215}}}, "structure": {"cell": {"a": 4.022, "b": 5.273, "c": 8.944}, "sites": [["La", "1a", 0, 0, 0], ["La", "1g", 0, 0.5, 0.5], ["Ni", "1d", 0.5, 0, 0.5], ["Ni", "2q", 0, 0, 0.3442], ["Ni", "2r", 0, 0.5, 0.1684], ["Ir", "1f", 0.5, 0.5, 0], ["Ir", "4v", 0.5, 0.2458, 0.2534]], "relaxed_in": "r²SCAN", "starting_structure": "a calculated one from the Alexandria database"}, "ground_state": {"method": "r²SCAN", "program": "our DFT code", "energy_above_hull_meV_per_atom": 1, "magnetic_order": "none"}, "notes_on_the_results": {"notes": ["By Löwdin's projections in our DFT code, Ir1's d orbitals hold 7.96 electrons, and dxy + dx²−y² − (dxz + dyz)/2 − dz² is +0.26, with z along the axis of Vzz; Ir2's d orbitals hold 8.00 electrons, and dxy + dx²−y² − (dxz + dyz)/2 − dz² is +0.24, with z along the axis of Vzz. These counts move charge from anions to cations, so they compare only between sites with like neighbours, and to about 0.03 electron. A positive imbalance makes Vzz more positive, but uneven p orbitals, which aren't counted, often outweigh it.", "The gradient at Ir1 and Ir2 is less sure than the known error says.", "The gradient at Ni1, Ni2 and Ni3 is less sure than the known error says. In our repeats of gradients over 0.3 × 10²¹ V/m² that passed our other checks, our DFT code's and VASP's sizes differed by over a quarter at 17 of 48 sites of Ni, against 4% of the sites of most other elements.", "At La1, La2, Ni1, Ni2 and Ni3, a coarser mesh of k-points may change the gradient by up to a quarter, or by 0.04 × 10²¹ V/m² where it is small.", "Where the asymmetry is near 1, Vzz's sign and axis say little."]}, "run_times": {"this_property": ["Our DFT code, r²SCAN single point with electric field gradients (12 atoms, 990 k-points): 2.3 min on 4 vCPUs (Intel Xeon).", "Our DFT code, r²SCAN single point with electric field gradients on a coarser k-mesh as a check (12 atoms, 448 k-points): 32 s on 4 vCPUs (Intel Xeon).", "Our DFT code, r²SCAN single point (12 atoms, 448 k-points): 72 s on 4 vCPUs (AMD EPYC).", "Together these used 16 vCPU-minutes."]}}